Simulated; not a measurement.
{"formula": "Sr2TiMoO6", "space_group": "C2/m", "property": "surface energy and band edges", "of": {"face": "(1 0 0)", "termination": "2 O, with Sr2TiMoO2 at 1.24 Å beneath it as cut"}, "method": {"name": "r²SCAN+U (U = 1.4 eV on Ti and 2.7 eV on Mo) on a slab, with HSE06 for the band edges that are marked so", "program": "dft", "known_error": "Magnets with a gap are untested, and on ten faces of other crystals ionisation energies were on average 0.8 eV too low in r²SCAN and 0.4 eV off in HSE06, and up to 1.7 and 1.1 too low. No slab in those tests had a U."}, "notes": ["The slab was started in the crystal's magnetic order, and no other was tried at the face.", "The moments are sizes, for each element's outermost atoms, however deep those lie. Each is within a sphere whose radius is about 0.4 of its atom's shortest bond, so a change in that bond at the face changes the value by that alone.", "The cut breaks 27.1 Sr–O (2.81 to 3.00 Å), 4.5 Mo–O (2.00 Å) and 4.5 Ti–O (1.95 Å) bonds per nm², for the two new faces together.", "The slab is bare and stoichiometric. A learned potential (PET-OMat) chose its cut and starting positions, from which r²SCAN+U relaxed it, with its middle held. A reconstruction may have been missed.", "The remaining notes are on the crystal's structure and ground state.", "The crystal's structure is within 0.1 Å of space group I4/m.", "The gap in r²SCAN+U may be too narrow, but a U on Mo or W can also open a gap in a crystal that is really a metal.", "r²SCAN+U can choose the wrong magnetic order, or give one to a crystal that really has none.", "With a U, an order of the d orbitals can distort a crystal far more than it really does."], "caution": "Some of these results are doubtful; see the notes after them.", "values": {"surface_energy_J_per_m2": 1.22, "ionisation_energy_eV": 4.81, "electron_affinity_eV": 4.3, "ionisation_energy_hse06_eV": 4.76, "electron_affinity_hse06_eV": 4.21, "gap_at_face_eV": 0.51, "tensile_surface_stress_averaged_over_directions_N_per_m": 0.2, "outer_atoms_move_out_from_slab_middle_A": {"O": -0.2}, "moment_within_spheres_of_topmost_atoms_μB": {"Mo": 0.83}, "their_moment_within_spheres_in_the_crystal_μB": {"Mo": 1.02}}, "structure": {"cell": {"a": 7.855, "b": 7.92, "c": 5.582, "beta": 134.39}, "sites": [["Sr", "4g", 0, 0.2508, 0], ["Ti", "2c", 0, 0, 0.5], ["Mo", "2d", 0, 0.5, 0.5], ["O", "4h", 0, 0.2482, 0.5], ["O", "4i", 0.2149, 0, 0.4334], ["O", "4i", 0.2739, 0, 0.9834]], "relaxed_in": "r²SCAN+U (U = 1.4 eV on Ti and 2.7 eV on Mo)", "starting_structure": "a calculated one from the Materials Project", "slab": {"atoms": 120, "thickness_A": 16.8, "surface_cell": {"a": 7.92, "b": 11.16, "gamma": 90.0}}}, "ground_state": {"method": "r²SCAN+U", "program": "dft", "energy_above_hull_meV_per_atom": 8, "magnetic_order": "antiferromagnetic"}, "notes_on_the_results": {"notes": ["In HSE06 the crystal and the slab may have their open shells in different states, so its band edges are less sure.", "In the slab's middle, the orbitals that have a U started from the crystal's own filling. Near its faces they went on from a thinner slab's, which had started from that too. The free atoms were slightly shaken. Some or all of the outer Mo ions ended in another filling than the crystal's. The outer ions' other fillings weren't searched, and one may lie lower.", "The remaining notes are on the crystal's structure and ground state.", "The crystal's relaxation began in space group I4/m with 10 atoms in the primitive cell, and didn't keep that symmetry."]}, "run_times": {"this_property": ["The learned potential PET-OMat, first guess at the structure, which DFT may not use (20 atoms): 9 s on 4 vCPUs (AMD EPYC).", "The learned potential PET-OMat, screening and relaxations of candidate slabs, 4 runs: from 65 s (at most 96 atoms, 1 face) to 13 min (at most 200 atoms, 3 faces) on 16 vCPUs, summing to 19 min.", "r²SCAN+U relaxation in a fixed cell, 10 runs (spin-polarised): from 2.5 min (20 atoms, 144 k-points, 9 steps) to 8.7 min (80 atoms, 6 k-points, cell with vacuum, 8 steps) on 16 vCPUs (AMD EPYC), summing to 52 min.", "r²SCAN+U single point, 16 runs (spin-polarised): from 16 s (20 atoms, 144 k-points) to 26 min (100 atoms, 18 k-points, cell with vacuum) on 16 vCPUs, summing to 63 min.", "r²SCAN+U single point (100 atoms, 60 k-points, spin-polarised, cell with vacuum): 19 min on 32 vCPUs (AMD EPYC).", "r²SCAN+U single point with band energies, 4 runs (spin-polarised): from 12 s (20 atoms, 72 k-points, bands at 1 k-point) to 10 min (100 atoms, 18 k-points, bands at 22 k-points, cell with vacuum) on 16 vCPUs (AMD EPYC), summing to 29 min.", "r²SCAN+U single point with band energies (20 atoms, 30 k-points, bands at 1 k-point, spin-polarised): 16 s on 4 vCPUs (AMD EPYC).", "HSE06 single point with band energies, 2 runs (20 atoms, 30 k-points, bands at 2 k-points, spin-polarised): 62 s to 2.4 min each on 16 vCPUs.", "PBEsol+U single point, 2 runs (20 atoms, 16 k-points, spin-polarised): 10 to 12 s each on 4 vCPUs (AMD EPYC).", "PBEsol+U search for the lowest filling of the orbitals (20 atoms, 16 k-points, spin-polarised, light settings): 46 s on 4 vCPUs (AMD EPYC).", "HSE06 single point (80 atoms, 6 k-points, spin-polarised, cell with vacuum): 2.9 h on 32 vCPUs (Intel Xeon).", "HSE06 single point, 2 runs (spin-polarised, cell with vacuum): 62 min (60 atoms, 6 k-points) and 1.7 h (40 atoms, 16 k-points) on 16 vCPUs (AMD EPYC).", "Together these used 192 vCPU-hours.", "These runs were for 3 cuts of its faces together."]}}